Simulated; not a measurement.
{"formula": "Nb3VMo", "space_group": "C2/m", "property": "magnetic ground state among collinear orders", "method": {"name": "r²SCAN", "program": "dft", "known_error": "On metals of V to Ni other than oxides and halides in our tests, it told rightly whether a magnet has a net moment or is an antiferromagnet in 82 of 96, made strong magnets' net moments 14% too large on average, and gave moments to 13 of 22 that have no magnetic order. Its competing phases and elements may have used any of our builds. Put on one zero, their energies agreed within 0.13 meV per atom in nine of ten, but about one magnetic run in fifty ended in another state."}, "notes": ["The moments are spins alone, and a site's is that within a sphere whose radius is about 0.4 of its atom's shortest bond.", "A label such as Nb2 counts that element's sites, in the structure's order.", "Plain r²SCAN's moments in the antiferromagnetic metals that we tested were about right where the measured ones are large, but 1 to 2 μB too high where those are about 2 μB or less. Plain r²SCAN also gives moments, small or large, to many metals that have no magnetic order."], "caution": "Some of these results are doubtful; see the notes after them.", "structure": {"cell": {"a": 13.3, "b": 4.584, "c": 5.548, "beta": 97.65}, "sites": [["Nb", "4i", 0.006, 0, 0.2537], ["Nb", "4i", 0.2027, 0, 0.6508], ["Nb", "4i", 0.3958, 0, 0.0514], ["V", "4i", 0.4029, 0, 0.5498], ["Mo", "4i", 0.1993, 0, 0.1533]], "relaxed_in": "r²SCAN", "starting_structure": "a calculated one from the Alexandria database"}, "values": {"magnetic_order": "antiferromagnetic", "kind_of_order_is_decided_in_this_method": true, "net_moment_μB_per_formula_unit": 0.0, "site_moments_μB": {"Nb2": [0.08, -0.08], "Nb3": [0.05, -0.05], "V": [1.32, -1.32]}, "list_of_orders": [{"order": "spins opposed in all of the V–V pairs at 2.71 Å, all at 4.52 Å, half at 4.65 Å and none at 5.34 Å", "energy_meV_per_magnetic_atom": -3.4}, {"order": "the ground state's order (spins opposed in all of the V–V pairs at 2.71 Å, none at 4.52 Å, none at 4.65 Å and none at 5.34 Å)", "energy_meV_per_magnetic_atom": -0.3}, {"order": "parallel spins", "energy_meV_per_magnetic_atom": 0}, {"order": "spins opposed in none of the V–V pairs at 2.71 Å, none at 4.52 Å, none at 4.65 Å and all at 5.34 Å", "energy_meV_per_magnetic_atom": 6.7}]}, "ground_state": {"method": "r²SCAN", "program": "dft", "energy_above_hull_meV_per_atom": 40}, "notes_on_the_results": {"notes": ["By their coarse meshes of k-points, the list's energies can be several meV off.", "Spins are opposed in all of the V–V pairs at 2.71 Å.", "This is the lowest state found from 14 collinear starts. The list's distances and energies, per V, are from rougher runs with fewer k-points, on the structure relaxed from parallel spins. With the two compared states relaxed and with the full k-points, this state lies 12.7 meV per V below parallel spins. The order that is lowest in the list ends 2.3 meV per V above this one. The list leaves out further states, from +6.7 up.", "This order ends lower than in the list, after a relaxation that strains the crystal by up to 1.4%."]}}